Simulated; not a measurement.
{"formula": "MgAu2Zn", "space_group": "P6_3/mmc", "property": "optical response and colour of a metal", "method": {"name": "r²SCAN", "program": "dft", "known_error": "In our tests on 21 metals, its reflectance near 633 nm missed the measured one by 4 percentage points in the median, but by 19 to 28 in copper, TiN and AuAl₂, and in an earlier test by 38 in VN."}, "notes": ["The spectrum is that of independent particles, without local fields or spin–orbit coupling. The free electrons' damping isn't calculated, but taken as 0.1 eV. The transitions between bands are smeared by 0.1 eV, and their lifetimes, which would smooth peaks and dips, are left out.", "A reflectance is a flat surface's at normal incidence, and the colour is that of its mirror reflection in daylight. They and ε are means over polarisations. The film is free-standing and has that mean ε, and the sunlight is AM1.5G. The sphere is far smaller than the wavelength, and a value for a range is a mean over photon energy.", "r²SCAN puts the filled d bands of Au too high, so any transitions from them begin too low, in a true metal by some tenths of an eV.", "The lowest plasmon is taken as the first energy at which ε₁ rises through zero with an ε₂ under 2, or under 5 if that zero is sharp."], "values": {"unscreened_plasma_energy_of_free_electrons_eV": 7.12, "least_unscreened_plasma_energy_over_polarisations_eV": 6.07, "polarisation_of_plasmon_and_onset": "across c", "lowest_plasmon_eV": null, "interband_onset_eV": null, "reflectance_percent": {"450 nm": 64, "550 nm": 62, "633 nm": 68, "650 nm": 75}, "permittivity_at_633_nm": {"ε1": -12, "ε2": 6.3}, "interband_ε2": {"0.5 eV": 85, "0.75 eV": 45, "1 eV": 21, "1.25 eV": 16, "1.5 eV": 12, "2 eV": 5.5, "3 eV": 7.5, "5 eV": 4.1}, "plasmonic_quality_−ε1/ε2_at_633_nm": 1.9, "colour_CIELAB": {"L*": 84, "a*": 2, "b*": -1, "C*": 2}, "sunlight_absorbed_by_an_opaque_piece_percent": 24, "daylight_through_a_10_nm_film_percent": 38, "width_of_hyperbolic_range_eV": 0.0, "absorption_of_a_small_sphere_in_water_um2_per_um3": {"400 to 700 nm": 22, "700 to 1350 nm": 3.1}, "mean_interband_ε2_from_800_to_2500_nm": 30}, "structure": {"cell": {"a": 4.378, "c": 8.602}, "sites": [["Mg", "2c", "1/3", "2/3", 0.25], ["Au", "4f", "1/3", "2/3", 0.5888], ["Zn", "2a", 0, 0, 0]], "relaxed_in": "r²SCAN", "starting_structure": "a calculated one from the Open Quantum Materials Database"}, "ground_state": {"method": "r²SCAN", "program": "dft", "energy_above_hull_meV_per_atom": 0, "magnetic_order": "none"}, "notes_on_the_results": {"notes": ["The free electrons' plasma energy is 7.12 eV (7.6 across c and 6.1 along c). The plasmon is given for light polarised across c, where the crystal conducts best. That polarisation's ε₁ first rises through zero at 3.68 eV, but with an ε₂ of 5.4 that is too damped to count as a plasmon. That polarisation has no plasmon up to 21 eV. By axis, the lowest plasmons are: none under 8 eV (a zero at 3.68 eV is too damped) across c and 1.98 eV along c.", "Up to 8 eV, the mean ε₂ of the transitions between bands has local peaks of 12 at 2.4 eV and 7.6 at 4.0 eV. For light polarised across c, the ε₂ of the transitions between bands is already over 1 at 0.3 eV, the lowest energy that is looked at, so no onset is given.", "At 633 nm, by axis, ε is −17 + 7.4i across c and −1.4 + 4.3i along c. Depending on the polarisation, it reflects 84% across c and 38% along c, a contrast of 46 points.", "Between 0.5 and 5 eV, a small sphere of it in water absorbs with its most prominent peak at 3.37 eV, where its cross-section for each volume is 77 μm² per μm³ and ε is −3.1 + 3.8i for the polarisation that absorbs most. By 5 eV that cross-section has risen further, to 119. The sphere's plasmon needs ε₁ near −3.5 and a small ε₂.", "From 1.99 eV to 2.38 eV, ε₁ is negative for one polarisation and positive for another, and that is the widest of several such stretches. But to count as hyperbolic it has to be larger in size than ε₂ in both, and no such range is 0.05 eV wide. Within that stretch it comes nearest at 2.08 eV, where ε is −13 + 6.7i across c and 6.0 + 6.6i along c."]}, "run_times": {"this_property": ["r²SCAN single point with independent-particle optics (8 atoms, 500 k-points, 105 bands, k·p interpolation between the k-points): 82 s on 4 vCPUs (Intel Xeon)."]}}